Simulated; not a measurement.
{"formula": "NaPbIn2Br6", "space_group": "R3", "property": "magnetic ground state among collinear orders", "method": {"name": "r²SCAN+rVV10", "program": "dft", "known_error": "On insulators without a U in our tests, it told rightly whether a magnet has a net moment or is an antiferromagnet in 124 of 135, missed measured ordered moments by 0.4 μB on average, and gave an order to 9 of 22 that really have none. Its competing phases and elements may have used any of our builds. Put on one zero, their energies agreed within 0.13 meV per atom in nine of ten, but about one magnetic run in fifty ended in another state."}, "notes": ["The moments are spins alone, and a site's is that within a sphere whose radius is about 0.4 of its atom's shortest bond.", "A label such as In2 counts that element's sites, in the structure's order.", "The values with spin–orbit coupling rest on a further run, with no atom moved and the spins started along c. All the others leave it out.", "The ground state's two gaps alone don't show whether spin–orbit coupling has inverted the bands.", "Without spin–orbit coupling, the gap in r²SCAN+rVV10 of a compound of Pb, Bi or Po can be far wider than the real one, as it is in PbTe and Bi₂Te₃."], "caution": "Some of these results are doubtful; see the notes after them.", "structure": {"cell": {"a": 7.504, "c": 20.864}, "sites": [["Na", "3a", 0, 0, 0], ["Pb", "3a", 0, 0, 0.4911], ["In", "3a", 0, 0, 0.1914], ["In", "3a", 0, 0, 0.6807], ["Br", "9b", 0.0328, 0.3145, 0.5921], ["Br", "9b", 0.0153, 0.6763, 0.7519]], "relaxed_in": "r²SCAN+rVV10", "starting_structure": "a calculated one from the Alexandria database"}, "values": {"magnetic_order": "antiferromagnetic", "kind_of_order_is_decided_in_this_method": true, "net_moment_μB_per_formula_unit": 0.0, "site_moments_μB": {"In2": [0.28, -0.28], "Br1": [0.05, -0.05], "Br2": [0.05, -0.05]}, "with_spin_orbit": {"sizes_of_spin_moments_μB": {"In": {"from": 0.0, "to": 0.27}}}, "without_it_on_the_same_k_points": {"sizes_of_spin_moments_μB": {"In": {"from": 0.0, "to": 0.28}}}, "list_of_orders": [{"order": "the ground state's order (spins opposed in 2/3 of the In2–In2 pairs at 7.48 Å and 1/3 at 8.21 Å)", "energy_meV_per_magnetic_atom": -22}, {"order": "spins opposed in 2/3 of the In2–In2 pairs at 7.48 Å and 2/3 at 8.21 Å", "energy_meV_per_magnetic_atom": -17.7}, {"order": "no moments", "energy_meV_per_magnetic_atom": -4.2}, {"order": "parallel spins", "energy_meV_per_magnetic_atom": 0}]}, "ground_state": {"method": "r²SCAN+rVV10", "program": "dft", "energy_above_hull_meV_per_atom": 106}, "notes_on_the_results": {"notes": ["By their coarse meshes of k-points, the list's energies can be several meV off.", "Spins are opposed in 2/3 of the In2–In2 pairs at 7.50 Å and in 1/3 at 8.19 Å. The spins form alternating (101) layers, 6.2 Å apart.", "This is the lowest state found from five collinear starts. The list's distances and energies, per magnetic atom, are from rougher runs with fewer k-points, on the structure relaxed from parallel spins. With the two compared states relaxed and with the full k-points, this state lies 19.8 meV per magnetic atom below parallel spins. The atoms that count as magnetic here are half of the In.", "By our own fit to the orders' energies, the In2–In2 pairs at 7.48 Å favour opposed spins, yet this order has 1/3 of them parallel. So a non-collinear order, which this search leaves out, may be lower on the undistorted crystal, although this order's distortion can make up for that.", "In its magnetic order, a distortion strains the crystal by up to 0.6% and shifts atoms by up to 0.03 Å, which is averaged out in the structure that is given."]}}